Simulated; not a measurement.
{"formula": "HfCu12", "space_group": "I4/mmm", "property": "optical response and colour of a metal", "method": {"name": "r²SCAN", "program": "dft", "known_error": "In our tests on 21 metals, its reflectance near 633 nm missed the measured one by 4 percentage points in the median, but by 19 to 28 in copper, TiN and AuAl₂, and in an earlier test by 38 in VN."}, "notes": ["The spectrum is that of independent particles, without local fields or spin–orbit coupling. The free electrons' damping isn't calculated, but taken as 0.1 eV. The transitions between bands are smeared by 0.1 eV, and their lifetimes, which would smooth peaks and dips, are left out.", "A reflectance is a flat surface's at normal incidence, and the colour is that of its mirror reflection in daylight. They and ε are means over polarisations. The film is free-standing and has that mean ε, and the sunlight is AM1.5G. The sphere is far smaller than the wavelength, and a value for a range is a mean over photon energy. The dip is the lowest clear local minimum from 390 to 750 nm, and its place is only rough.", "r²SCAN puts the filled d bands of Cu too high, so any transitions from them begin too low, in a true metal by some tenths of an eV.", "The lowest plasmon is taken as the first energy at which ε₁ rises through zero with an ε₂ under 2, or under 5 if that zero is sharp. The strongest peak of energy loss can lie far higher. Over 8 eV ε₁ often grazes zero, so the plasmon can be many eV wide, and another zero could have counted. Its energy hasn't been tested against measurement."], "values": {"unscreened_plasma_energy_of_free_electrons_eV": 4.78, "least_unscreened_plasma_energy_over_polarisations_eV": 3.97, "polarisation_of_plasmon_and_onset": "across c", "lowest_plasmon_eV": 12.11, "interband_onset_eV": null, "reflectance_percent": {"450 nm": 63, "550 nm": 59, "633 nm": 65, "650 nm": 67}, "permittivity_at_633_nm": {"ε1": -9.9, "ε2": 15}, "dip_in_reflectance": {"wavelength_nm": 520, "reflectance_percent": 59}, "interband_ε2": {"0.5 eV": 173, "0.75 eV": 72, "1 eV": 39, "1.25 eV": 30, "1.5 eV": 19, "2 eV": 15, "3 eV": 11, "5 eV": 4.5}, "plasmonic_quality_−ε1/ε2_at_633_nm": 0.64, "colour_CIELAB": {"L*": 82, "a*": 4, "b*": -2, "C*": 5}, "sunlight_absorbed_by_an_opaque_piece_percent": 27, "daylight_through_a_10_nm_film_percent": 25, "width_of_hyperbolic_range_eV": 0.0, "absorption_of_a_small_sphere_in_water_um2_per_um3": {"400 to 700 nm": 16, "700 to 1350 nm": 3.1}, "mean_interband_ε2_from_800_to_2500_nm": 56}, "structure": {"cell": {"a": 8.286, "c": 4.705}, "sites": [["Hf", "2a", 0, 0, 0], ["Cu", "8f", 0.25, 0.25, 0.25], ["Cu", "8i", 0.3526, 0, 0], ["Cu", "8j", 0.2861, 0.5, 0]], "relaxed_in": "r²SCAN", "starting_structure": "a calculated one from the Alexandria database"}, "ground_state": {"method": "r²SCAN", "program": "dft", "energy_above_hull_meV_per_atom": 65, "magnetic_order": "none"}, "notes_on_the_results": {"notes": ["The free electrons' plasma energy is 4.78 eV (5.1 across c and 4.0 along c). The plasmon is given for light polarised across c, where the crystal conducts best. That polarisation's ε₁ first rises through zero at 8.02 eV, but with an ε₂ of 2.3 that is too damped to count as a plasmon. With such a loss a zero counts only if its width is under a fifth of its energy, and this one's width is 3.52 eV. The lowest zero that is sharp, or has little loss, is the plasmon at 12.11 eV.", "For light polarised across c, the ε₂ of the transitions between bands is already over 1 at 0.3 eV, the lowest energy that is looked at, so no onset is given. A clear window, in which it stays under 1 just above the plasmon, is looked for only where the plasmon lies under 5 eV.", "At 633 nm, depending on the polarisation, it reflects 64% across c and 68% along c, a contrast of 4 points.", "Between 0.5 and 5 eV, a small sphere of it in water absorbs with its most prominent peak at 4.66 eV, where its cross-section for each volume is 115 μm² per μm³ and ε is −2.5 + 4.0i for the polarisation that absorbs most. The sphere's plasmon needs ε₁ near −3.5 and a small ε₂."]}, "run_times": {"this_property": ["r²SCAN single point with independent-particle optics (13 atoms, 360 k-points, 186 bands, k·p interpolation between the k-points): 2.0 min on 4 vCPUs (Intel Xeon)."]}}